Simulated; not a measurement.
{"formula": "FeIn(AsO4)2", "space_group": "I-4m2", "property": "phonon spectrum", "method": {"name": "harmonic phonons by finite displacements in r²SCAN+U", "program": "The DFT code for the forces and phonopy 4.13 for the interpolation, with our own scripts for the force constants and sums", "known_error": "In our tests of r²SCAN on magnetic insulators, mostly with a U, the highest optical frequency at Γ, without any longitudinal shift, was typically 1% from the measured one and at worst 35% (17 crystals), and the entropy, which lacks the spins' part, up to 22% too low (4)."}, "notes": ["The force constants are from frozen waves at 5 distinct wavevectors, on a superlattice that is at least 11 Å across.", "Its magnetic state has less symmetry than its space group, as has any distortion that comes with it, which can split modes, and where it makes two kinds of one named point, the softer is listed.", "The LO–TO splitting is from Born charges and ε∞ found by perturbation theory with PBEsol+U, on the crystal as relaxed in PBEsol+U, with a U of 3.5 eV on Fe, so the longitudinal modes and the highest frequency are less sure than the rest.", "The optical frequencies at Γ are without the shift of the longitudinal modes.", "The sums over the modes are given whether or not the crystal survives to each temperature, and leave out anharmonicity, thermal expansion and the spins' part.", "An instability between the calculated wavevectors could be missed, as could a weak one to a uniform strain.", "The Debye temperature is that of a Debye spectrum with the same mean frequency, and can lie far from the usual one, which rests on the sound waves.", "The dispersion's lines are in the reciprocal axes of the conventional cell, and run from Γ up to the wave that doubles the primitive cell. A point with * is interpolated, which is least sure for the lowest branches, and can make a real mode imaginary. At ζ = 0 the longitudinal modes have their shift for that direction. The moments make some equivalent directions unlike. Each line is only one of those, and its indices don't say which.", "Wavevectors q are in the reciprocal axes of the conventional cell.", "The remaining notes are on the crystal's structure and ground state.", "In our tests on oxides, the gap in r²SCAN with a U missed measured ones by 0.5 eV on average, and was about as often too wide as too narrow.", "r²SCAN+U can choose the wrong magnetic order, or give one to a crystal that really has none."], "structure": {"cell": {"a": 6.682, "c": 6.151}, "sites": [["Fe", "2a", 0, 0, 0], ["In", "2c", 0, 0.5, 0.25], ["As", "2b", 0, 0, 0.5], ["As", "2d", 0, 0.5, 0.75], ["O", "8i", 0.1832, 0, 0.6878], ["O", "8i", 0.3087, 0, 0.0694]], "relaxed_in": "r²SCAN+U (U = 2.5 eV on Fe)", "starting_structure": "a calculated one from the Alexandria database"}, "values": {"has_imaginary_modes": false, "highest_frequency_cm-1": 960, "optical_frequencies_at_gamma_cm-1": [83, 117, 117, 129, 147, 147, 191, 191, 192, 201, 211, 257, 257, 278, 290, 290, 328, 328, 345, 394, 426, 426, 446, 482, 530, 757, 757, 821, 846, 846, 851, 909, 918], "highest_longitudinal_frequency_at_gamma_cm-1": 938, "frequencies_at_zone_boundary_cm-1": {"q = (1/2, 0, 1/2)": [79, 107, 109, 119, 123, 138, 142, 160, 189, 202, 212, 214, 225, 234, 237, 258, 273, 277, 286, 313, 342, 352, 390, 411, 423, 479, 498, 523, 759, 783, 815, 845, 848, 864, 914, 955], "q = (0, 0, 1)": [83, 83, 115, 120, 129, 129, 173, 173, 191, 209, 209, 212, 220, 244, 264, 265, 265, 272, 276, 276, 320, 320, 431, 431, 434, 439, 495, 516, 756, 756, 840, 850, 850, 880, 905, 949], "q = (1/2, 1/2, 0)": [96, 101, 121, 126, 149, 169, 169, 170, 176, 179, 188, 208, 209, 211, 224, 252, 256, 263, 290, 302, 345, 366, 388, 406, 453, 455, 501, 519, 754, 797, 845, 848, 852, 886, 914, 926]}, "dispersion_cm-1": {"(ζ, 0, 0)": {"ζ = 0": [0, 0, 0, 83, 117, 117, 129, 147, 147, 191, 191, 201, 211, 246, 257, 258, 278, 290, 321, 328, 345, 350, 394, 426, 426, 446, 482, 530, 757, 821, 826, 846, 851, 874, 909, 918], "ζ = 1/2*": [57, 82, 110, 115, 145, 146, 161, 165, 179, 190, 201, 203, 208, 225, 227, 258, 263, 274, 294, 313, 323, 360, 399, 428, 431, 458, 493, 524, 758, 786, 846, 848, 853, 868, 914, 935], "ζ = 1": [83, 83, 115, 120, 129, 129, 173, 173, 191, 209, 209, 212, 220, 244, 264, 265, 265, 272, 276, 276, 320, 320, 431, 431, 434, 439, 495, 516, 756, 756, 840, 850, 850, 880, 905, 949]}, "(ζ, ζ, 0)": {"ζ = 0": [0, 0, 0, 83, 117, 117, 129, 147, 147, 191, 191, 201, 211, 246, 257, 258, 278, 290, 321, 328, 345, 350, 394, 426, 426, 446, 482, 530, 757, 821, 826, 846, 851, 874, 909, 918], "ζ = 1/4*": [58, 68, 100, 105, 122, 134, 139, 162, 166, 188, 199, 204, 211, 232, 239, 245, 267, 295, 298, 328, 328, 363, 392, 418, 425, 474, 479, 527, 754, 810, 836, 844, 851, 881, 917, 919], "ζ = 1/2": [96, 101, 121, 126, 149, 169, 169, 170, 176, 179, 188, 208, 209, 211, 224, 252, 256, 263, 290, 302, 345, 366, 388, 406, 453, 455, 501, 519, 754, 797, 845, 848, 852, 886, 914, 926]}, "(0, 0, ζ)": {"ζ = 0": [0, 0, 0, 83, 117, 117, 136, 147, 147, 191, 192, 201, 211, 257, 257, 271, 290, 290, 313, 328, 328, 345, 394, 426, 426, 482, 501, 536, 757, 757, 846, 846, 851, 857, 918, 938], "ζ = 1/2*": [74, 74, 108, 109, 124, 131, 131, 150, 191, 200, 210, 210, 219, 223, 257, 257, 276, 300, 300, 320, 341, 341, 397, 408, 408, 488, 497, 524, 758, 758, 841, 844, 845, 853, 908, 960], "ζ = 1": [83, 83, 115, 120, 129, 129, 173, 173, 191, 209, 209, 212, 220, 244, 264, 265, 265, 272, 276, 276, 320, 320, 431, 431, 434, 439, 495, 516, 756, 756, 840, 850, 850, 880, 905, 949]}}, "density_of_states": {"bin_width_cm-1": 50, "percent_of_modes": [0, 5, 12, 11, 13, 11, 7, 3, 6, 5, 3, 0, 0, 0, 0, 5, 6, 5, 5, 1]}, "mean_frequency_cm-1": 391, "mean_frequency_by_element_cm-1": {"Fe": 188, "In": 170, "As": 331, "O": 459}, "debye_temperature_of_the_mean_frequency_K": 750, "widest_gap_cm-1": 217, "branch_groups": [{"branches": 22, "range_cm-1": [0, 373], "kinetic_energy_percent": {"O": 54, "As": 20, "In": 13, "Fe": 13}}, {"branches": 5, "range_cm-1": [380, 503], "kinetic_energy_percent": {"O": 88}}, {"branches": 1, "range_cm-1": [516, 536], "kinetic_energy_percent": {"O": 72, "As": 25}}, {"branches": 6, "range_cm-1": [753, 898], "kinetic_energy_percent": {"O": 86, "As": 13}}, {"branches": 2, "range_cm-1": [905, 960], "kinetic_energy_percent": {"O": 92}}], "zero_point_energy_meV_per_atom": 72.7, "vibrational_free_energy_meV_per_atom": {"50 K": 73, "100 K": 71, "200 K": 62, "298 K": 46, "600 K": -40, "1000 K": -207}, "vibrational_entropy_J_per_K_mol_atoms": {"50 K": 1.1, "100 K": 4.7, "200 K": 12.7, "298 K": 19.4, "600 K": 33.9, "1000 K": 45.8}, "isochoric_heat_capacity_J_per_K_mol_atoms": {"50 K": 2.8, "100 K": 8.2, "200 K": 14.9, "298 K": 18.3, "600 K": 22.6, "1000 K": 24.0}, "isochoric_specific_heat_at_298_K_J_per_g_K": 0.491, "mean_on_site_force_constant_N_per_m": {"Fe": 140, "In": 245, "As": 758, "O": 269}, "rms_displacement_along_one_axis_at_298_K_Å": {"Fe": 0.08, "In": 0.066, "As": 0.064, "O": 0.093}, "rms_displacement_along_one_axis_at_0_K_Å": {"Fe": 0.044, "In": 0.033, "As": 0.034, "O": 0.059}, "rms_displacement_by_axis_at_298_K_Å": {"Fe": {"c": 0.082, "perpendicular to c": 0.079}, "In": {"c": 0.065, "perpendicular to c": 0.066}, "As": {"c": 0.054, "perpendicular to c": 0.068}, "O": {"c": 0.08, "perpendicular to c": 0.099}}}, "ground_state": {"method": "r²SCAN+U", "program": "dft", "energy_above_hull_meV_per_atom": 75, "magnetic_order": "antiferromagnetic"}, "notes_on_the_results": {"notes": ["The zone's boundary is listed only where a wave doubles the cell. The softest mode there has 46% of its kinetic energy on In, 29% on O and 23% on As, and moves the atoms mostly perpendicular to c. O moves furthest.", "The forces are those of its calculated antiferromagnetic order at 0 K."]}, "run_times": {"this_property": ["r²SCAN+U single point (24 atoms, 64 k-points, spin-polarised): 32 s on 4 vCPUs (AMD EPYC).", "r²SCAN+U single point, 86 runs (spin-polarised): from 9 s (24 atoms, 64 k-points) to 88 s (48 atoms, 32 k-points) on 16 vCPUs, summing to 41 min.", "PBEsol+U single point (24 atoms, 32 k-points, spin-polarised): 11 s on 4 vCPUs (AMD EPYC).", "PBEsol+U single point (24 atoms, 144 k-points, spin-polarised): 12 s on 16 vCPUs (AMD EPYC).", "PBEsol+U relaxation (24 atoms, 32 k-points, spin-polarised, 6 steps): 11 s on 16 vCPUs (AMD EPYC).", "PBEsol+U single point with band energies, 2 runs (24 atoms, 144 k-points, spin-polarised): 25 s (bands at 57 k-points) and 40 s (bands at 18 k-points) on 16 vCPUs.", "PBEsol+U DFPT permittivity and Born charges with their ground state (24 atoms, 48 k-points, further k-points of its own for the field's response, spin-polarised): 61 s on 16 vCPUs (AMD EPYC).", "phonopy, phonon spectrum and thermal properties from given force constants (12 atoms): 3 s on 4 vCPUs (AMD EPYC).", "phonopy, phonon density of states from given force constants (12 atoms): 2 s on 4 vCPUs (AMD EPYC).", "phonopy, phonon dispersion from given force constants (12 atoms): 2 s on 4 vCPUs (AMD EPYC).", "Together these used 12 vCPU-hours."]}}